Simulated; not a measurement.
{"formula": "Ba2La2CoW2O12", "space_group": "R-3m", "property": "refractive index and optical absorption", "method": {"name": "r²SCAN+U by independent particles, moved to HSE06's gap, without excitons, local fields, phonons or spin–orbit coupling", "program": "dft", "known_error": "We have no test on magnets, and in our tests on 54 other crystals with direct gaps over 1.2 eV, it missed the refractive index measured below the gap by 3% on average."}, "notes": ["In a magnet one shift for all transitions is crude, and those within an ion's own shell, which colour many such crystals, are missing. If p, d or f levels of W form a band edge, spin–orbit coupling mixes them, which can brighten a weak or forbidden transition, though not one that parity forbids, and can shrink the spread between polarisations. r²SCAN+U misplaces the f levels of La, so the transitions from or to them are unreliable.", "The onsets share the error of HSE06's gap. In our tests on 44 magnetic insulators of 3d metals, HSE06 missed the measured gap, mostly an edge of absorption, by 0.7 eV on average, and was usually too wide.", "Coordinates of k are in the reciprocal axes of the conventional cell.", "The remaining notes are on the crystal's structure and ground state.", "In our tests on oxides, the gap in r²SCAN with a U missed measured ones by 0.5 eV on average, and was about as often too wide as too narrow.", "r²SCAN+U can choose the wrong magnetic order, or give one to a crystal that really has none."], "caution": "The crystal's structure or ground state is in some doubt; see the notes after the results.", "values": {"refractive_index_at_long_wavelengths": 2.19, "electronic_permittivity": 4.82, "refractive_index_at_589_nm": 2.27, "refractive_index_at_589_nm_by_polarisation": {"across c": 2.3, "along c": 2.21}, "birefringence_at_long_wavelengths": 0.071, "birefringence_at_589_nm": 0.085, "abbe_number": 22, "onset_of_direct_absorption_at_1_per_μm_eV": 3.59, "onset_above_band_gap_eV": 0.47, "onset_of_direct_absorption_at_10_per_μm_eV": 3.77, "direct_absorption_at_589_nm_per_μm": 0, "efficiency_of_an_ideal_solar_cell_0.5_μm_thick_by_direct_absorption_percent": 1.0}, "structure": {"cell": {"a": 5.669, "c": 27.461}, "sites": [["Ba", "6c", 0, 0, 0.1334], ["La", "6c", 0, 0, 0.294], ["Co", "3a", 0, 0, 0], ["W", "6c", 0, 0, 0.4191], ["O", "18h", 0.1543, 0.8457, 0.6281], ["O", "18h", 0.1677, 0.8323, 0.2157]], "relaxed_in": "r²SCAN+U (U = 2.3 eV on Co and 3 eV on W)", "starting_structure": "a calculated one from the Open Quantum Materials Database"}, "ground_state": {"method": "r²SCAN+U", "program": "dft", "energy_above_hull_meV_per_atom": 25, "magnetic_order": "ferromagnetic", "kind_of_order_is_decided_in_this_method": false}, "notes_on_the_results": {"notes": ["Every transition is moved up by 0.65 eV, which makes the least direct gap 3.27 eV, as in HSE06. The band gap in HSE06 is 3.12 eV, and without phonons nothing is absorbed between the two.", "The transition across r²SCAN+U's least direct gap, at the zone-boundary point k = (0.5, 0, 0.5), is forbidden or nearly so: its Kane energy 2|p|²/m is under 0.01 eV. The first transition at that point whose mean Kane energy is 1 eV or more lies 2.16 eV higher.", "Direct absorption that is under 1 per μm, but can still matter in a thick piece, begins at the least direct gap of 3.27 eV.", "Some polarisation reaches 1 per μm at 3.57 eV, and at 3.66 eV all of them do, a spread of 0.09 eV. By axis, it is first reached at 3.57 eV across c and 3.66 eV along c.", "Up to 10 eV, the mean ε₂, smoothed by 0.1 eV, has peaks of 1.9 at 3.9 eV and 7.6 at 6.0 eV.", "Sunlight (AM1.5G) offers 1.3 mA/cm² above the band gap of 3.12 eV, of which a film 500 nm thick on a mirror, with no reflection at its front, absorbs 0.4 by direct transitions. With only the radiative loss of a perfect absorber with that gap, a film's efficiency would be 1.0%.", "The remaining notes are on the crystal's structure and ground state.", "The magnetic order is undecided, since the lowest states are too close to rank with confidence."]}, "run_times": {"this_property": ["HSE06 single point with band energies (19 atoms, 32 k-points, bands at 1 k-point, spin-polarised): 38 s on 16 vCPUs (AMD EPYC).", "r²SCAN+U single point with independent-particle optics (19 atoms, 196 k-points, 186 bands, k·p interpolation between the k-points, spin-polarised): 54 s on 16 vCPUs (AMD EPYC).", "r²SCAN+U single point with independent-particle optics (19 atoms, 196 k-points, 1 k-point for the optics, 79 empty bands, spin-polarised): 35 s on 16 vCPUs (AMD EPYC).", "Together these used 34 vCPU-minutes."]}}